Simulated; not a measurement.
{"formula": "La2IrGa10", "space_group": "I4/mmm", "property": "surface energy and work function", "of": {"face": "(1 1 6)", "termination": "Ga, with 3 Ga at 0.43 Å beneath it as cut"}, "method": {"name": "r²SCAN on a slab", "program": "dft", "known_error": "In our r²SCAN tests, work functions were 0.2 eV too low on average and up to 0.7 (37 faces of 16 crystals), and five elements' mean surface energies within 21% of measurement; compounds' are untested."}, "notes": ["The surface stress is rough: in our test on one face of a metal, it went from 0.8 to 1.9 N/m with the mesh and the thickness.", "The cut breaks 16.0 Ga–Ga (2.59 to 3.09 Å), 16.0 La–Ga (3.24 to 3.60 Å) and 4.0 Ir–Ga (2.55 Å) bonds per nm², for the two new faces together.", "The slab is bare and stoichiometric. A learned potential (PET-OMat) chose its cut and starting positions, from which r²SCAN relaxed it. A reconstruction may have been missed, and no other thickness was tried.", "The values leave out spin–orbit coupling."], "structure": {"cell": {"a": 4.366, "c": 26.579}, "sites": [["La", "4e", 0, 0, 0.1423], ["Ir", "2a", 0, 0, 0], ["Ga", "4d", 0, 0.5, 0.25], ["Ga", "4e", 0, 0, 0.3026], ["Ga", "4e", 0, 0, 0.3943], ["Ga", "8g", 0, 0.5, 0.0496]], "relaxed_in": "r²SCAN", "starting_structure": "a guess, made by putting other elements into another crystal's structure, and relaxing or resizing it with learned potentials", "slab": {"atoms": 65, "thickness_A": 12.7, "surface_cell": {"a": 6.17, "b": 16.2, "gamma": 90.0}}}, "values": {"surface_energy_J_per_m2": 1.0, "work_function_eV": 4.15, "tensile_surface_stress_averaged_over_directions_N_per_m": 2.3, "outer_atoms_move_out_from_slab_middle_A": {"Ga": 0.01}}, "ground_state": {"method": "r²SCAN", "program": "dft", "energy_above_hull_meV_per_atom": 0, "magnetic_order": "none"}, "run_times": {"this_property": ["The learned potential PET-OMat, first guess at the structure, which DFT may not use (13 atoms): 12 s on 4 vCPUs (AMD EPYC).", "The learned potential PET-OMat, screening and relaxations of candidate slabs, 4 runs: from 63 s (at most 112 atoms, 1 face) to 7.0 min (at most 112 atoms, 12 faces) on 16 vCPUs (AMD EPYC), summing to 12 min.", "r²SCAN relaxation in a fixed cell, 4 runs (cell with vacuum): from 38 s (26 atoms, 45 k-points, 6 steps) to 2.5 min (65 atoms, 18 k-points, 6 steps) on 16 vCPUs (Intel Xeon), summing to 7.2 min.", "r²SCAN single point, 7 runs: from 48 s (39 atoms, 52 k-points, cell with vacuum) to 3.8 min (65 atoms, 36 k-points, cell with vacuum) on 16 vCPUs, summing to 10 min.", "Together these used 7.8 vCPU-hours.", "These runs were for 4 cuts of its faces together."]}}